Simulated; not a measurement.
{"formula": "Sr2Ge2Se5", "space_group": "P2_1/c", "property": "point defect", "of": {"defect": "Se vacancy", "site": ["Se", "4e", 0.0996, 0.0887, 0.9406]}, "method": {"name": "DD-RSH-CAM supercell at one k-point, with the atoms held where r²SCAN+rVV10 left them after a search in PBEsol, and corrected for its size", "program": "VASP 6.6.1, with our DFT code for the band gap and the permittivities, and pydefect 0.10.1 for the correction", "known_error": "Seven anion vacancies' levels were 0.2 eV from measured ones on average."}, "notes": ["The remaining notes are on the crystal's structure and ground state.", "The gap in r²SCAN+rVV10 is typically 20 to 30% too narrow, by our tests."], "caution": "Some of these results are doubtful; see the notes after them.", "values": {"host_band_gap_eV": 2.53, "stable_charges": [2, 1, 0, -2], "further_charges_may_be_stable": true, "transition_levels": [{"charges": "+2/+1", "above_valence_band_eV": 0.6, "below_conduction_band_eV": 1.93}, {"charges": "+1/0", "above_valence_band_eV": 0.81, "below_conduction_band_eV": 1.72}, {"charges": "0/-2", "above_valence_band_eV": 2.18, "below_conduction_band_eV": 0.35}]}, "structure": {"cell": {"a": 8.451, "b": 12.29, "c": 12.094, "beta": 130.58}, "sites": [["Sr", "4e", 0.0142, 0.1625, 0.4685], ["Sr", "4e", 0.4597, 0.6971, 0.5211], ["Ge", "4e", 0.1589, 0.0507, 0.1638], ["Ge", "4e", 0.4861, 0.0195, 0.6879], ["Se", "4e", 0.0656, 0.2056, 0.2214], ["Se", "4e", 0.0996, 0.0887, 0.9406], ["Se", "4e", 0.253, 0.5575, 0.9575], ["Se", "4e", 0.3224, 0.5079, 0.286], ["Se", "4e", 0.4776, 0.7125, 0.7928]], "relaxed_in": "r²SCAN+rVV10", "starting_structure": "a calculated one from the Materials Project"}, "ground_state": {"method": "r²SCAN+rVV10", "program": "our DFT code", "energy_above_hull_meV_per_atom": 0, "magnetic_order": "none"}, "notes_on_the_results": {"notes": ["Charges from +2 to −2 were calculated, in a supercell of 72 atoms whose images lie 12.1 Å apart. There, at one mean-value k-point, away from Γ, VASP relaxed 17 defect structures with PBEsol, and then, with r²SCAN+rVV10, the best at each charge that the defect held. A relaxation stops, often at its first step in the second functional, once it is predicted to gain under 4 meV more in the first or 8 meV in the second, and that gain is counted. One that runs out of steps may have up to 50 meV left. The size correction (after Kumagai and Oba) uses a static permittivity of 11.5 to 15.6 by axis. Of three sites it is on the one that is lowest at a charge of 0, by 0.33 and 0.36 eV in PBEsol. Its other charges were started only there, and on another site its levels may differ. Of the five sites that Se has, only three were calculated.", "VASP then ran DD-RSH-CAM on five of the defect's structures and on the perfect cell, with the atoms held. Those are the states that were stable in r²SCAN or might become so, and the hybrid hasn't tested any other charge. The valence-band top is the perfect cell's highest level, moved by r²SCAN's step from its k-point to the true top, and the gap of 2.5 eV is DD-RSH-CAM's by our DFT code. DD-RSH-CAM's share of exact exchange falls from 100% at short range to 14% at long range, which is the inverse of the crystal's electronic permittivity, and is half way between at 0.4 Å.", "As the Fermi level rises through the gap, the defect's charge seems to go from +2 to +1, then 0, then −2. (+2/+1) lies 0.60 eV above the valence-band top and 1.93 eV below the conduction-band bottom. (+1/0) lies 0.81 eV above the valence-band top and 1.72 eV below the conduction-band bottom. (0/−2) lies 2.18 eV above the valence-band top and 0.35 eV below the conduction-band bottom. It takes more than one electron at once (negative U), and there the charge −1 lies 0.22 eV higher.", "Counting from the valence-band top, the study from r²SCAN+rVV10's energies, in HSE06's gap of 2.1 eV, has (+2/+1) at 0.31 eV; (+1/0) at 0.50 eV; (0/−2) at 1.83 eV. That puts (+2/+1) 1.84 eV, (+1/0) 1.65 eV and (0/−2) 0.32 eV below HSE06's conduction-band bottom.", "At a charge of 0, its 2 nearest Ge (at first 2.39 to 2.45 Å away) move by up to 0.8 Å outwards and 0.6 Å inwards, and one Ge and one Se have formed a bond of 2.51 Å. At a charge of +1, with one unpaired electron and 43% of the atoms' spin on one Ge, its 2 nearest Ge (at first 2.39 to 2.45 Å away) move by up to 0.8 Å outwards and 0.2 Å inwards, and one Ge and one Se have formed a bond of 2.49 Å. At a charge of −2, its 2 nearest Ge (at first 2.39 to 2.45 Å away) move about 0.5 Å inwards. At a charge of +2, its 2 nearest Ge (at first 2.39 to 2.45 Å away) move by 0.4 to 0.8 Å outwards, and one Ge and one Se have formed a bond of 2.48 Å.", "The study in r²SCAN has these doubts, which the hybrid hasn't tested. A separate search, for the crystal's doping limits, found this defect lower, with a formation energy at the valence-band top of −1.00 eV at a charge of +2, though perhaps on another site. So a stable charge or a level may be missing or wrong here.", "The charge +1 is stable by only 0.11 eV, which is within this method's error, so it may not be stable at all."]}, "run_times": {"this_property": ["Our DFT code, r²SCAN DFPT permittivity and Born charges with their ground state (36 atoms, 24 k-points, further k-points of its own for the field's response): 2.6 min on 16 vCPUs (AMD EPYC).", "Our DFT code, RPA@r²SCAN dielectric matrix at one q-point with its ground state (36 atoms, 1 k-point, 3,980 empty bands, 100 eV screening cutoff): 4.9 min on 16 vCPUs (AMD EPYC).", "Our DFT code, DD-RSH-CAM single point (36 atoms, 8 k-points): 4.0 min on 32 vCPUs (Intel Xeon).", "Our DFT code, DD-RSH-CAM's screened stand-in single point with band energies (36 atoms, 8 k-points, bands at 2 k-points): 22 min on 32 vCPUs (Intel Xeon).", "Our DFT code, r²SCAN single point (36 atoms, 12 k-points): 48 s on 4 vCPUs (AMD EPYC).", "Our DFT code, r²SCAN single point (36 atoms, 54 k-points): 38 s on 16 vCPUs (AMD EPYC).", "Our DFT code, r²SCAN single point with band energies, 3 runs (36 atoms, 12 k-points): from 33 s (bands at 29 k-points) to 57 s (bands at 54 k-points) on 16 vCPUs (AMD EPYC), summing to 2.0 min.", "Our DFT code, HSE06 single point with band energies (36 atoms, 8 k-points, bands at 2 k-points): 6.0 min on 32 vCPUs (AMD EPYC).", "Our DFT code, r²SCAN single point with band energies (36 atoms, 24 k-points, bands at 4 k-points): 19 s on 16 vCPUs (AMD EPYC).", "Our DFT code, r²SCAN DFPT Γ-point phonons, permittivity and Born charges with their ground state (36 atoms, 24 k-points, further k-points of its own for the field's response): 7.3 min on 16 vCPUs (AMD EPYC).", "pydefect, finite-size charge corrections, 20 runs: 2 to 3 s each on 4 vCPUs (AMD EPYC), summing to 47 s.", "Its runs, timed or not, include those on the perfect crystal, and the semilocal search for the defect's structures."]}}